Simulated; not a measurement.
{"property": "energy of a planar fault", "host": "Pd", "host_structure": "fcc", "fault": "coherent twin boundary on (1 1 1)", "condition": "+3% of normal strain", "series": ["The coherent twin boundary on (1 1 1) in fcc Pd, by normal strain"], "definition": "The energy is the excess over the perfect crystal, for each unit of the fault's area. The strain lies along the normal, with the plane's lattice held. Every functional's energy is at r²SCAN's constant normal stress, and counts the work done against that, which is most of the strain's effect, so their agreement on it says little.", "method": "r²SCAN, with plane waves and PAW, in a periodic cell of 16 atoms with no vacuum, and two boundaries in its 37 Å. The stacking defines the structure, so none was searched for. The atoms and the cell relaxed along the normal, keeping the threefold symmetry. The plane waves faded out smoothly about a cutoff of 390 eV, with Gaussian smearing of 0.2 eV, and energies are taken to zero width. It was relaxed on 22×22×2 k-points, and its energy is on 40×40×3. r²SCAN gives the perfect crystal a moment of up to 0.39 μB an atom, though it isn't a magnet, so every run was without spin. PBEsol, RPBE and LDA repeated it as single points on r²SCAN's structures, at 360, 360 and 360 eV. The structures were scaled by 0.992 for PBEsol, 1.018 for RPBE and 0.982 for LDA, which brings the pure host to that functional's own volume. There is no spin–orbit coupling, and no vibration or temperature. Neighbours are listed out to 3.37 Å, or to 1.22 times the nearest one's distance if that is more.", "known_errors": "Against measured intrinsic faults in eight fcc metals, three of them from compilations, the median error was 7% (11 mJ/m²) in r²SCAN, 9% in PBEsol and 21% in RPBE. Other stackings weren't checked, nor any hcp metal but Co. Cells half as long again moved 14 faults' energies by 1.2 mJ/m² (0.5%) on average, and at most by 9 (2.5%). A metal's expansion is an estimate, corrected by the finer mesh's stress and a guessed stiffness, and can differ by 0.05 Å from its relaxed structure's. The effect of strain or of carriers hasn't been checked against measurements.", "fault_energy_mJ_per_m2": {"r2SCAN": 59.8, "PBEsol": 64.1, "RPBE": 45.7, "LDA": 71.0}, "agreement": "The methods agree on the sign. They span 25.3, or 42% of their mean size.", "at_the_fault_r2SCAN": {"energy_for_each_cell_of_the_plane_meV": 24.7, "area_of_that_cell_ang2": 6.62, "on_the_coarser_mesh_mJ_per_m2": 62.8, "expansion_along_the_normal_ang": 0.02, "layers_by_cubic_or_hexagonal_stacking": "cccchccccccchccc", "nearest_inequivalent_atoms": [{"element": "Pd", "height_ang": -4.66, "stacking": "cubic", "neighbours_ang": "6 Pd at 2.765, 6 Pd at 2.820", "bader_charge_e": 0.0}, {"element": "Pd", "height_ang": -2.34, "stacking": "cubic", "neighbours_ang": "6 Pd at 2.765, 3 Pd at 2.819, 3 Pd at 2.831", "bader_charge_e": 0.0}, {"element": "Pd", "height_ang": 0.0, "stacking": "hexagonal", "neighbours_ang": "6 Pd at 2.765, 6 Pd at 2.831", "bader_charge_e": 0.0}]}, "perfect_crystal_r2SCAN": {"space_group": "Fm-3m (225)", "unstrained_cell_to_which_the_indices_refer": {"a_ang": 3.91, "b_ang": 3.91, "c_ang": 3.91, "alpha": 90.0, "beta": 90.0, "gamma": 90.0}, "bulk_modulus_at_fixed_shape_and_sites_GPa": 184, "stress_xx_yy_zz_GPa_tension_positive": [3.6, 3.6, 7.2], "atoms": [{"element": "Pd", "neighbours_ang": "6 Pd at 2.765, 6 Pd at 2.820", "bader_charge_e": 0.0}]}, "structure_r2SCAN": {"space_group": "P6_3/mmc (194)", "cell_ang": [[2.765, 0.0, 0.0], [1.382, 2.394, 0.0], [0.0, 0.0, 37.242]], "atoms_ang": ["Pd 0.000 0.000 -0.019", "Pd 2.765 1.596 2.305", "Pd 1.382 0.798 4.630", "Pd 0.000 0.000 6.953", "Pd 2.765 1.596 9.291", "Pd 0.000 0.000 11.629", "Pd 1.382 0.798 13.952", "Pd 2.765 1.596 16.277", "Pd 0.000 0.000 18.602", "Pd 1.382 0.798 20.926", "Pd 2.765 1.596 23.251", "Pd 0.000 0.000 25.574", "Pd 1.382 0.798 27.912", "Pd 0.000 0.000 30.250", "Pd 2.765 1.596 32.573", "Pd 1.382 0.798 34.898"]}, "run_times": ["r²SCAN relaxation of the perfect crystal, in the DFT code (1 atoms): 13 s on 8 vCPUs (AMD EPYC).", "r²SCAN relaxation of a fault, with single points of it and of the perfect crystal, in the DFT code (16 atoms): 273 s on 16 vCPUs (AMD EPYC 9755).", "PBEsol search for the perfect crystal's volume, in the DFT code (1 atoms): 3 s on 8 vCPUs (AMD EPYC).", "PBEsol single points on r²SCAN's structures, in the DFT code (16 atoms): 96 s on 16 vCPUs (Intel Xeon).", "RPBE search for the perfect crystal's volume, in the DFT code (1 atoms): 6 s on 8 vCPUs (AMD EPYC).", "RPBE single points on r²SCAN's structures, in the DFT code (16 atoms): 67 s on 16 vCPUs (Intel Xeon).", "LDA search for the perfect crystal's volume, in the DFT code (1 atoms): 5 s on 8 vCPUs (AMD EPYC).", "LDA single points on r²SCAN's structures, in the DFT code (16 atoms): 85 s on 16 vCPUs (Intel Xeon)."]}